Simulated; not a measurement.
{"material": "amorphous Zr₁O₁.₄₅N₀.₃₆ on InGaSb₂", "family": "amorphous insulators on silicon, germanium and other cubic channels", "design": {"channel": "InGaSb2", "host": "Zr", "guest": null, "share": 0.4, "nitrogen": 0.2}, "what": "one periodic stack of amorphous Zr₁O₁.₄₅N₀.₃₆ and InGaSb₂(001), with two interfaces", "formula": "Ga24In24Zr59N24O94Sb40", "method": "A stack is periodic, with two abrupt interfaces on InGaSb₂(001), and has no native oxide, interlayer, hydrogen or fixed charge. Both of the channel's faces end in Ga and In. The insulator has just enough extra anions to take the electrons of the faces' cut bonds. The channel is an unstrained, ordered cell of eight atoms, and not a random alloy. The insulator was melted and quenched between the faces by the learned potential PET-MAD, with every mass set to 25 u, under restraints that keep the channel whole, its back bonds free of anions, the anions apart and the film unpolarised. Then r²SCAN relaxed it for up to about eight steps at one k-point, with the channel's inner planes held, and lined up the two sides by the potentials at their atoms. The insulator's edges are medians over 6 cells of the glass alone, which PET-MAD quenched and r²SCAN relaxed. They are from PBE0 with 1/ε∞ of exact exchange, in one snapshot of PET-MAD's zero-point and 300 K vibrations. The channel's edges are HSE06's at r²SCAN's lattice, with the valence edge raised as spin–orbit coupling raises r²SCAN's. The code is our DFT code, but for the channel's lattice and spin–orbit shift and the glass's ε∞, which are VASP's.", "check_against_measurements": {"summary": "This method failed its check, against internal photoemission from one group on 12 channels and photoemission from seven groups on silicon. Between channels, a change in the insulator's conduction edge over the channel's valence edge was 0.68 eV off (root mean square), where 0.5 was allowed and predicting no change gives 0.70. A change of insulator was 0.69 eV off for electrons, against 0.64, and 0.87 for holes, against 0.92. Without silica, both were about twice as far off as predicting no change. Against internal photoemission, the conduction edges of insulators other than silica lay 0.5 eV too low on silicon, on average, and 0.5 eV too high on germanium. Barriers for holes were 0.7 eV too high on average, and Al₂O₃'s and HfO₂'s on silicon 0.9 to 2.3 eV too high. Nine of the alloy channels weren't compared, SiGe among them. The channel's gap, which the barrier for electrons subtracts, is unchecked, as are the density, the permittivity and the bonds.", "properties": {}}, "caveats": ["The potential feels no long-range field, and it sets where the ions near the interface end up, and so the interface's dipole. Melting eight pairs again in r²SCAN moved their mean barriers by up to 0.7 eV, and the standard errors leave that out.", "A stack has a gap if r²SCAN gives it over 0.3 eV at its one k-point. The others are averaged in, and the mean is unsound if they are the majority.", "By our own rule, a cell is partly crystallised if its cations' strongest Bragg peak is over half a perfect crystal's. Glassy ones have 0.15 to 0.4 of it, and some lie between.", "The hybrid's gaps of these glasses can miss those of real films by about 2 eV either way. Silica's is 9.9 eV against a measured 8.9 (Afanas'ev and Stesmans, 2000)."], "caution": "Some of these results are doubtful; see the notes after them.", "this_stack": {"electron_barrier_ev": 1.949, "hole_barrier_ev": 2.069, "r2scan_gap_at_one_k_point_ev": 0.934}, "mean_of_all_stacks": {"electron_barrier_ev": 2.057, "hole_barrier_ev": 1.962, "percent_with_a_gap": 100.0}, "partly_crystallised": false, "strongest_bragg_peak_of_the_cations": 0.166, "mean_atom_of_the_channel_faces": {"bonds_to_insulator_anions": 1.938, "bonds_to_insulator_cations": 0.062, "bonds_along_the_face": 0.0, "share_with_under_four_bonds": 0.312}, "largest_force_left_ev_angstrom": 0.103, "quench_ps": 13.8, "structure_from_learned_potential": {"lattice_angstrom": [[12.697, 0.0, 0.0], [0.0, 12.697, 0.0], [0.0, 0.0, 33.2]], "sites_fractional": [["Ga", 0.0026, 0.0063, 0.4672], ["In", 0.2942, 0.2744, 0.4837], ["Ga", 0.0418, 0.5104, 0.4765], ["In", 0.2936, 0.7825, 0.4882], ["Ga", 0.4822, 0.015, 0.4834], ["In", 0.7127, 0.1959, 0.4926], ["Ga", 0.4985, 0.4775, 0.46], ["In", 0.7723, 0.8153, 0.4828], ["Sb", 0.1304, 0.3674, 0.4308], ["Sb", 0.3793, 0.1293, 0.4285], ["Sb", 0.1287, 0.8661, 0.4337], ["Sb", 0.3895, 0.6409, 0.4281], ["Sb", 0.635, 0.3493, 0.4285], ["Sb", 0.8729, 0.1366, 0.4312], ["Sb", 0.6071, 0.8823, 0.4324], ["Sb", 0.8898, 0.6394, 0.4413], ["Ga", 0.0004, 0.253, 0.3825], ["In", 0.2483, 0.9983, 0.3826], ["Ga", 0.0008, 0.7484, 0.3842], ["In", 0.254, 0.5064, 0.3834], ["Ga", 0.5013, 0.2485, 0.381], ["In", 0.748, 0.9995, 0.3833], ["Ga", 0.5067, 0.7552, 0.3809], ["In", 0.7572, 0.5058, 0.3864], ["Sb", 0.1164, 0.125, 0.3346], ["Sb", 0.3836, 0.375, 0.3346], ["Sb", 0.1164, 0.625, 0.3346], ["Sb", 0.3836, 0.875, 0.3346], ["Sb", 0.6164, 0.125, 0.3346], ["Sb", 0.8836, 0.375, 0.3346], ["Sb", 0.6164, 0.625, 0.3346], ["Sb", 0.8836, 0.875, 0.3346], ["Ga", 0.0, 0.0, 0.2868], ["In", 0.25, 0.25, 0.2868], ["Ga", 0.0, 0.5, 0.2868], ["In", 0.25, 0.75, 0.2868], ["Ga", 0.5, 0.0, 0.2868], ["In", 0.75, 0.25, 0.2868], ["Ga", 0.5, 0.5, 0.2868], ["In", 0.75, 0.75, 0.2868], ["Sb", 0.1164, 0.375, 0.239], ["Sb", 0.3836, 0.125, 0.239], ["Sb", 0.1164, 0.875, 0.239], ["Sb", 0.3836, 0.625, 0.239], ["Sb", 0.6164, 0.375, 0.239], ["Sb", 0.8836, 0.125, 0.239], ["Sb", 0.6164, 0.875, 0.239], ["Sb", 0.8836, 0.625, 0.239], ["Ga", 0.0, 0.25, 0.1912], ["In", 0.25, 0.0, 0.1912], ["Ga", 0.0, 0.75, 0.1912], ["In", 0.25, 0.5, 0.1912], ["Ga", 0.5, 0.25, 0.1912], ["In", 0.75, 0.0, 0.1912], ["Ga", 0.5, 0.75, 0.1912], ["In", 0.75, 0.5, 0.1912], ["Sb", 0.1164, 0.125, 0.1434], ["Sb", 0.3836, 0.375, 0.1434], ["Sb", 0.1164, 0.625, 0.1434], ["Sb", 0.3836, 0.875, 0.1434], ["Sb", 0.6164, 0.125, 0.1434], ["Sb", 0.8836, 0.375, 0.1434], ["Sb", 0.6164, 0.625, 0.1434], ["Sb", 0.8836, 0.875, 0.1434], ["Ga", 0.9968, 0.0027, 0.0959], ["In", 0.2519, 0.2511, 0.0942], ["Ga", 0.9999, 0.5023, 0.0954], ["In", 0.2553, 0.7437, 0.0947], ["Ga", 0.4979, 0.0121, 0.0912], ["In", 0.753, 0.2456, 0.0925], ["Ga", 0.4914, 0.511, 0.0965], ["In", 0.7425, 0.7546, 0.0924], ["Sb", 0.1174, 0.3777, 0.0452], ["Sb", 0.3971, 0.1545, 0.0419], ["Sb", 0.1326, 0.8942, 0.0522], ["Sb", 0.4025, 0.6445, 0.0448], ["Sb", 0.619, 0.3935, 0.0506], ["Sb", 0.88, 0.1091, 0.0403], ["Sb", 0.5985, 0.8798, 0.0393], ["Sb", 0.9026, 0.645, 0.0488], ["Ga", 0.052, 0.1998, 0.0094], ["In", 0.2542, 0.0248, 0.0004], ["Ga", 0.0113, 0.7915, 0.003], ["In", 0.2796, 0.4965, 0.0064], ["Ga", 0.4892, 0.324, 0.9941], ["In", 0.77, 0.9432, 0.988], ["Ga", 0.4564, 0.8425, 0.9745], ["In", 0.7504, 0.5326, 0.0091], ["O", 0.9, 0.759, 0.7767], ["Zr", 0.4817, 0.2347, 0.9007], ["Zr", 0.2488, 0.7304, 0.6766], ["N", 0.4838, 0.4467, 0.6555], ["Zr", 0.8632, 0.4283, 0.8215], ["O", 0.6561, 0.6522, 0.9875], ["O", 0.7754, 0.0211, 0.7691], ["Zr", 0.4828, 0.0923, 0.6394], ["Zr", 0.861, 0.5197, 0.7296], ["O", 0.2179, 0.3188, 0.8233], ["O", 0.5253, 0.9415, 0.648], ["Zr", 0.0346, 0.0627, 0.64], ["Zr", 0.1294, 0.3799, 0.5691], ["Zr", 0.9383, 0.5403, 0.5689], ["O", 0.4149, 0.2728, 0.752], ["N", 0.7452, 0.9646, 0.6116], ["O", 0.5405, 0.8671, 0.5702], ["N", 0.1401, 0.137, 0.9722], ["O", 0.4815, 0.3963, 0.569], ["Zr", 0.5546, 0.4781, 0.8595], ["Zr", 0.1392, 0.6517, 0.9186], ["O", 0.1906, 0.3388, 0.9099], ["O", 0.9511, 0.3625, 0.5713], ["O", 0.7325, 0.8073, 0.7093], ["O", 0.6236, 0.7829, 0.8647], ["O", 0.3068, 0.8383, 0.6284], ["Zr", 0.6485, 0.469, 0.5532], ["Zr", 0.4624, 0.7374, 0.87], ["Zr", 0.8343, 0.1693, 0.7682], ["O", 0.6948, 0.9949, 0.6904], ["Zr", 0.6592, 0.6948, 0.933], ["O", 0.8059, 0.4615, 0.955], ["O", 0.7178, 0.6133, 0.7654], ["O", 0.6011, 0.713, 0.6572], ["O", 0.4594, 0.629, 0.5765], ["Zr", 0.9647, 0.6749, 0.8248], ["O", 0.5769, 0.2926, 0.9494], ["Zr", 0.7116, 0.7061, 0.8207], ["O", 0.186, 0.2564, 0.5351], ["Zr", 0.0817, 0.0263, 0.8424], ["O", 0.0202, 0.6887, 0.5578], ["O", 0.6417, 0.5546, 0.9024], ["O", 0.1259, 0.6579, 0.8014], ["Zr", 0.8765, 0.9146, 0.8021], ["O", 0.7189, 0.8499, 0.7942], ["O", 0.8459, 0.8038, 0.8488], ["Zr", 0.5335, 0.2257, 0.5571], ["O", 0.6626, 0.2044, 0.7727], ["O", 0.2121, 0.5222, 0.8695], ["Zr", 0.3656, 0.3816, 0.6184], ["Zr", 0.8269, 0.2666, 0.5816], ["N", 0.2709, 0.4797, 0.5788], ["O", 0.7168, 0.5164, 0.6982], ["N", 0.4918, 0.4408, 0.7996], ["N", 0.6799, 0.3123, 0.5444], ["Zr", 0.1772, 0.1791, 0.9161], ["O", 0.527, 0.0263, 0.7511], ["O", 0.5834, 0.3535, 0.7196], ["O", 0.926, 0.0739, 0.8153], ["Zr", 0.425, 0.4154, 0.7158], ["Zr", 0.6679, 0.873, 0.6521], ["O", 0.3902, 0.9171, 0.5102], ["Zr", 0.8862, 0.8339, 0.91], ["O", 0.3695, 0.0231, 0.5931], ["Zr", 0.8962, 0.5492, 0.9068], ["N", 0.7792, 0.9171, 0.5304], ["O", 0.3086, 0.356, 0.6779], ["O", 0.6445, 0.5099, 0.6127], ["O", 0.8006, 0.3897, 0.7604], ["O", 0.1997, 0.2354, 0.7336], ["O", 0.5225, 0.0616, 0.91], ["O", 0.8357, 0.4074, 0.8828], ["N", 0.4824, 0.1952, 0.8359], ["O", 0.2785, 0.6167, 0.5159], ["N", 0.422, 0.3707, 0.8757], ["N", 0.3479, 0.9347, 0.9592], ["O", 0.0515, 0.2224, 0.6626], ["Zr", 0.6516, 0.4081, 0.6617], ["O", 0.3008, 0.878, 0.7043], ["Zr", 0.0377, 0.5693, 0.66], ["Zr", 0.879, 0.1337, 0.874], ["Zr", 0.3665, 0.0004, 0.9047], ["O", 0.7961, 0.5283, 0.5451], ["N", 0.5829, 0.0953, 0.5144], ["Zr", 0.6432, 0.9826, 0.5612], ["Zr", 0.2757, 0.1641, 0.5769], ["N", 0.6114, 0.1293, 0.5979], ["O", 0.1076, 0.4249, 0.7586], ["Zr", 0.3826, 0.8712, 0.5749], ["O", 0.0009, 0.3321, 0.8231], ["Zr", 0.1772, 0.6342, 0.5643], ["O", 0.9656, 0.2391, 0.7444], ["Zr", 0.3867, 0.317, 0.8147], ["Zr", 0.104, 0.2689, 0.7777], ["O", 0.3823, 0.3991, 0.9674], ["N", 0.5182, 0.5592, 0.7319], ["O", 0.6925, 0.4493, 0.8225], ["Zr", 0.1275, 0.956, 0.746], ["Zr", 0.1085, 0.406, 0.8634], ["O", 0.2206, 0.2888, 0.6124], ["Zr", 0.644, 0.1907, 0.8335], ["O", 0.9169, 0.627, 0.6209], ["Zr", 0.8878, 0.0099, 0.5616], ["O", 0.9897, 0.5164, 0.8521], ["O", 0.9157, 0.8287, 0.6606], ["O", 0.7051, 0.057, 0.8591], ["O", 0.808, 0.236, 0.8276], ["O", 0.0005, 0.7047, 0.8855], ["Zr", 0.6527, 0.9266, 0.7458], ["O", 0.446, 0.9031, 0.8664], ["O", 0.3849, 0.193, 0.5299], ["O", 0.5538, 0.5297, 0.5095], ["Zr", 0.6261, 0.6833, 0.7189], ["Zr", 0.2175, 0.2172, 0.6769], ["O", 0.9289, 0.545, 0.7823], ["Zr", 0.2005, 0.7866, 0.8255], ["N", 0.5365, 0.791, 0.749], ["O", 0.3134, 0.6932, 0.7414], ["O", 0.2102, 0.0349, 0.8821], ["Zr", 0.3788, 0.8344, 0.7545], ["O", 0.4147, 0.2271, 0.6057], ["Zr", 0.6161, 0.9407, 0.8892], ["Zr", 0.734, 0.1121, 0.648], ["Zr", 0.3928, 0.5195, 0.5376], ["Zr", 0.9466, 0.799, 0.7171], ["O", 0.2555, 0.9041, 0.7853], ["Zr", 0.536, 0.1788, 0.7361], ["O", 0.0689, 0.4888, 0.6102], ["O", 0.9162, 0.8676, 0.9716], ["O", 0.2532, 0.7863, 0.5516], ["Zr", 0.1773, 0.5559, 0.7554], ["Zr", 0.9933, 0.777, 0.6112], ["O", 0.8096, 0.209, 0.9207], ["O", 0.9463, 0.6395, 0.7052], ["O", 0.1659, 0.5865, 0.6969], ["O", 0.6309, 0.3102, 0.8762], ["Zr", 0.7337, 0.343, 0.9242], ["N", 0.5124, 0.7775, 0.9295], ["O", 0.8224, 0.1472, 0.5391], ["N", 0.0599, 0.8755, 0.8228], ["O", 0.1048, 0.8042, 0.7203], ["N", 0.1252, 0.7039, 0.6315], ["O", 0.4259, 0.5798, 0.8844], ["O", 0.0024, 0.0116, 0.5202], ["O", 0.3828, 0.4149, 0.488], ["O", 0.9289, 0.9838, 0.8853], ["O", 0.821, 0.6052, 0.8451], ["O", 0.9649, 0.9424, 0.7477], ["N", 0.079, 0.5068, 0.5302], ["Zr", 0.4331, 0.5999, 0.7808], ["O", 0.2336, 0.7539, 0.8818], ["O", 0.0882, 0.7331, 0.9628], ["O", 0.0383, 0.1677, 0.8808], ["Zr", 0.9119, 0.275, 0.6809], ["O", 0.5547, 0.632, 0.8252], ["O", 0.0399, 0.5188, 0.9254], ["Zr", 0.6387, 0.4575, 0.7652], ["N", 0.1709, 0.0774, 0.6117], ["O", 0.8245, 0.6863, 0.9263], ["O", 0.125, 0.0918, 0.7902], ["N", 0.7308, 0.8875, 0.9274], ["Zr", 0.5018, 0.6052, 0.6323], ["O", 0.3202, 0.4885, 0.7599], ["O", 0.3649, 0.6424, 0.6582], ["N", 0.3469, 0.1114, 0.6745], ["O", 0.9974, 0.9358, 0.5992], ["O", 0.809, 0.1697, 0.7045], ["Zr", 0.3244, 0.4692, 0.9097], ["O", 0.2537, 0.5704, 0.9498], ["N", 0.8863, 0.1359, 0.6175], ["O", 0.3413, 0.1652, 0.9168], ["O", 0.9454, 0.4356, 0.6873], ["N", 0.13, 0.0225, 0.6893], ["O", 0.3701, 0.7398, 0.8134], ["Zr", 0.2654, 0.9841, 0.6544], ["O", 0.5809, 0.1724, 0.6782], ["N", 0.7691, 0.3067, 0.6408]]}, "structure_after_r2scan": {"lattice_angstrom": [[12.697, 0.0, 0.0], [0.0, 12.697, 0.0], [0.0, 0.0, 33.2]], "sites_fractional": [["Ga", 0.9994, 0.9942, 0.4692], ["In", 0.2909, 0.2574, 0.4847], ["Ga", 0.0358, 0.4991, 0.4767], ["In", 0.2829, 0.7639, 0.4882], ["Ga", 0.4757, 0.9952, 0.4852], ["In", 0.7074, 0.1751, 0.4953], ["Ga", 0.4922, 0.4656, 0.4616], ["In", 0.7665, 0.7942, 0.4832], ["Sb", 0.129, 0.3585, 0.4315], ["Sb", 0.383, 0.1194, 0.4296], ["Sb", 0.1263, 0.8589, 0.4338], ["Sb", 0.3895, 0.6319, 0.4291], ["Sb", 0.6307, 0.3408, 0.4304], ["Sb", 0.8721, 0.1293, 0.434], ["Sb", 0.6044, 0.872, 0.4333], ["Sb", 0.8887, 0.6306, 0.44], ["Ga", 0.9976, 0.2504, 0.3829], ["In", 0.2458, 0.996, 0.3833], ["Ga", 0.9985, 0.7459, 0.3838], ["In", 0.2495, 0.5016, 0.3841], ["Ga", 0.4986, 0.2452, 0.381], ["In", 0.7445, 0.9953, 0.3846], ["Ga", 0.503, 0.7504, 0.3809], ["In", 0.7507, 0.4983, 0.387], ["Sb", 0.1164, 0.125, 0.3346], ["Sb", 0.3836, 0.375, 0.3346], ["Sb", 0.1164, 0.625, 0.3346], ["Sb", 0.3836, 0.875, 0.3346], ["Sb", 0.6164, 0.125, 0.3346], ["Sb", 0.8836, 0.375, 0.3346], ["Sb", 0.6164, 0.625, 0.3346], ["Sb", 0.8836, 0.875, 0.3346], ["Ga", 0.0, 0.0, 0.2868], ["In", 0.25, 0.25, 0.2868], ["Ga", 0.0, 0.5, 0.2868], ["In", 0.25, 0.75, 0.2868], ["Ga", 0.5, 0.0, 0.2868], ["In", 0.75, 0.25, 0.2868], ["Ga", 0.5, 0.5, 0.2868], ["In", 0.75, 0.75, 0.2868], ["Sb", 0.1164, 0.375, 0.239], ["Sb", 0.3836, 0.125, 0.239], ["Sb", 0.1164, 0.875, 0.239], ["Sb", 0.3836, 0.625, 0.239], ["Sb", 0.6164, 0.375, 0.239], ["Sb", 0.8836, 0.125, 0.239], ["Sb", 0.6164, 0.875, 0.239], ["Sb", 0.8836, 0.625, 0.239], ["Ga", 0.0, 0.25, 0.1912], ["In", 0.25, 0.0, 0.1912], ["Ga", 0.0, 0.75, 0.1912], ["In", 0.25, 0.5, 0.1912], ["Ga", 0.5, 0.25, 0.1912], ["In", 0.75, 0.0, 0.1912], ["Ga", 0.5, 0.75, 0.1912], ["In", 0.75, 0.5, 0.1912], ["Sb", 0.1164, 0.125, 0.1434], ["Sb", 0.3836, 0.375, 0.1434], ["Sb", 0.1164, 0.625, 0.1434], ["Sb", 0.3836, 0.875, 0.1434], ["Sb", 0.6164, 0.125, 0.1434], ["Sb", 0.8836, 0.375, 0.1434], ["Sb", 0.6164, 0.625, 0.1434], ["Sb", 0.8836, 0.875, 0.1434], ["Ga", 0.9933, 0.0049, 0.0961], ["In", 0.2522, 0.2491, 0.0937], ["Ga", 0.0016, 0.4992, 0.0957], ["In", 0.2516, 0.7471, 0.0949], ["Ga", 0.5054, 0.0044, 0.0912], ["In", 0.7523, 0.2437, 0.0924], ["Ga", 0.496, 0.5099, 0.0954], ["In", 0.7443, 0.7539, 0.0927], ["Sb", 0.1122, 0.3709, 0.0447], ["Sb", 0.3929, 0.1403, 0.0422], ["Sb", 0.1217, 0.8889, 0.0526], ["Sb", 0.3923, 0.6448, 0.0422], ["Sb", 0.61, 0.3814, 0.0497], ["Sb", 0.8715, 0.1027, 0.0396], ["Sb", 0.5952, 0.8624, 0.0412], ["Sb", 0.8998, 0.6367, 0.049], ["Ga", 0.0461, 0.1898, 0.0101], ["In", 0.2486, 0.0098, 0.001], ["Ga", 0.0045, 0.7808, 0.0028], ["In", 0.2725, 0.487, 0.006], ["Ga", 0.4751, 0.305, 0.9947], ["In", 0.7587, 0.93, 0.9884], ["Ga", 0.4175, 0.7906, 0.9743], ["In", 0.7479, 0.5184, 0.0115], ["O", 0.8756, 0.7382, 0.7796], ["Zr", 0.4689, 0.209, 0.9018], ["Zr", 0.236, 0.7059, 0.6774], ["N", 0.4718, 0.4349, 0.6559], ["Zr", 0.8491, 0.4059, 0.8246], ["O", 0.6443, 0.6319, 0.991], ["O", 0.7564, 0.0102, 0.772], ["Zr", 0.4743, 0.0606, 0.641], ["Zr", 0.8508, 0.4938, 0.732], ["O", 0.2046, 0.2899, 0.8226], ["O", 0.5414, 0.923, 0.6504], ["Zr", 0.0275, 0.0469, 0.6411], ["Zr", 0.1222, 0.3604, 0.5697], ["Zr", 0.9285, 0.5172, 0.57], ["O", 0.4017, 0.2532, 0.7517], ["N", 0.7444, 0.9468, 0.6119], ["O", 0.5287, 0.8462, 0.5699], ["N", 0.1346, 0.1235, 0.9743], ["O", 0.4719, 0.3805, 0.5704], ["Zr", 0.5386, 0.4492, 0.8604], ["Zr", 0.1237, 0.6381, 0.9211], ["O", 0.1725, 0.317, 0.9086], ["O", 0.9449, 0.3424, 0.5734], ["O", 0.7287, 0.782, 0.7178], ["O", 0.612, 0.7528, 0.8714], ["O", 0.2971, 0.8156, 0.6286], ["Zr", 0.6372, 0.4489, 0.5543], ["Zr", 0.4481, 0.7098, 0.8711], ["Zr", 0.8188, 0.1575, 0.7684], ["O", 0.7061, 0.9682, 0.693], ["Zr", 0.6355, 0.6556, 0.9348], ["O", 0.7946, 0.4431, 0.9579], ["O", 0.7018, 0.5907, 0.7687], ["O", 0.598, 0.6954, 0.66], ["O", 0.4412, 0.6202, 0.5777], ["Zr", 0.9481, 0.6558, 0.8267], ["O", 0.5608, 0.2695, 0.9508], ["Zr", 0.6978, 0.6887, 0.8225], ["O", 0.1814, 0.2394, 0.5355], ["Zr", 0.0646, 0.0042, 0.8439], ["O", 0.0063, 0.6711, 0.5603], ["O", 0.6236, 0.5088, 0.9089], ["O", 0.1088, 0.6363, 0.803], ["Zr", 0.8573, 0.9002, 0.8042], ["O", 0.695, 0.8424, 0.8012], ["O", 0.8295, 0.7852, 0.8504], ["Zr", 0.5259, 0.2017, 0.5588], ["O", 0.6472, 0.1979, 0.7735], ["O", 0.1945, 0.5001, 0.8704], ["Zr", 0.3589, 0.3639, 0.6184], ["Zr", 0.8165, 0.2498, 0.5836], ["N", 0.2612, 0.4631, 0.5795], ["O", 0.7065, 0.4975, 0.7011], ["N", 0.4788, 0.4156, 0.8007], ["N", 0.6703, 0.2905, 0.5462], ["Zr", 0.1646, 0.1572, 0.9167], ["O", 0.5197, 0.0112, 0.7521], ["O", 0.5691, 0.3358, 0.7182], ["O", 0.9121, 0.0551, 0.8169], ["Zr", 0.413, 0.3979, 0.7163], ["Zr", 0.6922, 0.8455, 0.6553], ["O", 0.3793, 0.8982, 0.5106], ["Zr", 0.866, 0.8161, 0.9109], ["O", 0.3618, 0.9987, 0.5947], ["Zr", 0.8825, 0.5326, 0.9099], ["N", 0.7707, 0.8884, 0.5331], ["O", 0.301, 0.3351, 0.678], ["O", 0.6311, 0.4991, 0.6127], ["O", 0.7902, 0.3646, 0.7624], ["O", 0.1902, 0.2129, 0.7342], ["O", 0.5102, 0.0383, 0.9098], ["O", 0.8203, 0.3896, 0.8854], ["N", 0.4694, 0.1701, 0.8363], ["O", 0.2641, 0.5969, 0.5156], ["N", 0.4048, 0.3431, 0.8765], ["N", 0.3372, 0.91, 0.9605], ["O", 0.0483, 0.202, 0.6654], ["Zr", 0.6411, 0.3963, 0.6619], ["O", 0.2844, 0.8506, 0.7048], ["Zr", 0.0225, 0.5447, 0.6615], ["Zr", 0.8632, 0.1165, 0.8756], ["Zr", 0.353, 0.9752, 0.9058], ["O", 0.787, 0.5013, 0.5465], ["N", 0.5784, 0.0715, 0.5169], ["Zr", 0.6336, 0.9589, 0.5639], ["Zr", 0.2695, 0.1442, 0.5778], ["N", 0.6007, 0.1047, 0.5996], ["O", 0.095, 0.4035, 0.7621], ["Zr", 0.371, 0.847, 0.5745], ["O", 0.9855, 0.3076, 0.8224], ["Zr", 0.1642, 0.615, 0.5647], ["O", 0.9539, 0.2134, 0.7433], ["Zr", 0.3737, 0.2899, 0.8149], ["Zr", 0.0892, 0.2396, 0.7766], ["O", 0.369, 0.3837, 0.9692], ["N", 0.506, 0.5397, 0.7352], ["O", 0.6786, 0.4243, 0.824], ["Zr", 0.1042, 0.9275, 0.7466], ["Zr", 0.0991, 0.3789, 0.8592], ["O", 0.2127, 0.2701, 0.6124], ["Zr", 0.631, 0.1745, 0.8335], ["O", 0.9035, 0.5999, 0.6223], ["Zr", 0.8768, 0.9829, 0.5627], ["O", 0.9773, 0.4915, 0.8568], ["O", 0.869, 0.795, 0.6601], ["O", 0.695, 0.042, 0.8595], ["O", 0.7951, 0.2189, 0.8293], ["O", 0.9839, 0.687, 0.8877], ["Zr", 0.6392, 0.9083, 0.7483], ["O", 0.4377, 0.8759, 0.8704], ["O", 0.3789, 0.1687, 0.5309], ["O", 0.5447, 0.5157, 0.5119], ["Zr", 0.6124, 0.6632, 0.7217], ["Zr", 0.2125, 0.1975, 0.6775], ["O", 0.9142, 0.5239, 0.7855], ["Zr", 0.1845, 0.7649, 0.8261], ["N", 0.5236, 0.7748, 0.7502], ["O", 0.2971, 0.669, 0.7428], ["O", 0.1964, 0.0121, 0.8831], ["Zr", 0.3624, 0.8095, 0.7555], ["O", 0.407, 0.2068, 0.6072], ["Zr", 0.608, 0.924, 0.887], ["Zr", 0.7204, 0.0893, 0.65], ["Zr", 0.3814, 0.506, 0.5382], ["Zr", 0.9136, 0.7748, 0.7191], ["O", 0.2371, 0.8797, 0.7848], ["Zr", 0.5247, 0.1624, 0.7362], ["O", 0.0631, 0.4732, 0.6104], ["O", 0.9031, 0.8486, 0.9721], ["O", 0.2401, 0.7654, 0.5514], ["Zr", 0.1625, 0.5351, 0.7567], ["Zr", 0.9748, 0.7534, 0.6133], ["O", 0.7934, 0.1935, 0.9216], ["O", 0.9322, 0.6164, 0.7074], ["O", 0.1519, 0.5625, 0.6976], ["O", 0.6143, 0.2884, 0.8777], ["Zr", 0.7168, 0.3292, 0.9261], ["N", 0.4819, 0.7213, 0.9327], ["O", 0.8117, 0.1225, 0.5443], ["N", 0.0429, 0.853, 0.8237], ["O", 0.0756, 0.7812, 0.7227], ["N", 0.1072, 0.6876, 0.6345], ["O", 0.4092, 0.5498, 0.8814], ["O", 0.9937, 0.9879, 0.5221], ["O", 0.377, 0.4002, 0.4892], ["O", 0.9145, 0.9633, 0.8855], ["O", 0.8053, 0.5867, 0.8471], ["O", 0.9399, 0.9193, 0.7487], ["N", 0.0679, 0.4896, 0.5308], ["Zr", 0.4182, 0.5753, 0.7834], ["O", 0.2209, 0.7342, 0.8822], ["O", 0.0934, 0.7314, 0.9647], ["O", 0.024, 0.1457, 0.8829], ["Zr", 0.8994, 0.2502, 0.679], ["O", 0.5424, 0.6097, 0.8273], ["O", 0.0177, 0.5211, 0.9362], ["Zr", 0.6266, 0.4338, 0.7667], ["N", 0.164, 0.0573, 0.6127], ["O", 0.8003, 0.6679, 0.9266], ["O", 0.1074, 0.0678, 0.7908], ["N", 0.7154, 0.8808, 0.9283], ["Zr", 0.4926, 0.5943, 0.6325], ["O", 0.3062, 0.4668, 0.7612], ["O", 0.3561, 0.6234, 0.6606], ["N", 0.3369, 0.0848, 0.6756], ["O", 0.9804, 0.9143, 0.6042], ["O", 0.7887, 0.1601, 0.7057], ["Zr", 0.3068, 0.4461, 0.9092], ["O", 0.2431, 0.5536, 0.9491], ["N", 0.876, 0.1306, 0.6256], ["O", 0.3288, 0.1399, 0.9188], ["O", 0.9336, 0.4126, 0.6879], ["N", 0.1141, 0.9921, 0.6892], ["O", 0.3557, 0.7172, 0.8142], ["Zr", 0.2528, 0.9594, 0.6549], ["O", 0.5714, 0.1445, 0.6794], ["N", 0.7535, 0.2956, 0.6399]]}, "definitions": "The barrier for holes is the channel's valence edge less the insulator's, and that for electrons is the insulator's conduction edge less the channel's. By our own rule, the glass's valence edge passes over one filled level for every 20 anions, which in oxides usually puts it 0.2 to 0.7 eV under the highest, and with nitrogen can put it further. Its conduction edge passes over up to as many empty levels that are spread over fewer than ten atoms.", "notes_on_the_results": {"caveats": ["The channel has next to no gap in this calculation, and any that the real one has would lower the barrier for electrons."]}, "run_times": ["r²SCAN and HSE06 on the channel's crystal in our DFT code (8 atoms): 296 s on 16 vCPUs (Intel Xeon).", "melt, quench and vibrations of the glass with PET-MAD, 6 runs (101 atoms): 2,112 to 2,162 s each on 4 vCPUs (AMD EPYC).", "r²SCAN relaxation of the glass in our DFT code, 6 runs (101 atoms): 88 to 740 s each on 16 vCPUs (AMD EPYC).", "levels of the glass in our DFT code, once with HSE06 and twice with dielectric-dependent PBE0, 6 runs (101 atoms): 194 to 850 s each on 16 vCPUs (AMD EPYC, Intel Xeon).", "melt and quench of the insulator on the channel with PET-MAD, 10 runs (265 atoms): 562 to 1,323 s each on 16 vCPUs (AMD EPYC, Intel Xeon).", "r²SCAN relaxation of the stack in our DFT code, 10 runs (265 atoms): 295 to 1,290 s each on 16 vCPUs (AMD EPYC, Intel Xeon)."]}